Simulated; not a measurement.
{"property": "segregation of a dopant, solute or vacancy to a planar fault", "host": "Ru", "host_structure": "fcc", "fault": "coherent twin boundary on (1 1 1)", "guest": "Y on a site of Ru", "series": ["Guests on sites of Ru at the coherent twin boundary on (1 1 1) in fcc Ru"], "definition": "A segregation energy is that of the cell with the guest at a site, less that with it at the reference, 8.7 Å from the fault's middle. A negative one means that the fault binds the guest.", "method": "r²SCAN, with plane waves and PAW, in a fixed periodic cell of 192 sites, in which the faults lie 17 Å apart and the guest 9.3 Å from its images. The learned potential PET-MAD, which knows no charge, relaxed 15 starts, with the guest or its neighbours pushed off each site. r²SCAN relaxed every atom, from each ideal site, keeping each start's symmetry. The plane waves faded out smoothly about a cutoff of 450 eV, with Gaussian smearing of 0.2 eV, and energies are taken to zero width. It was relaxed on 4×4×1 k-points, and its energy is on 7×7×2. The DFT code's search for lower electronic states ran on each final structure, on the coarser mesh, and included magnetic ones. PBEsol and RPBE repeated the main sites as single points on r²SCAN's structures, at 360 and 360 eV. The structures were scaled by 0.996 for PBEsol and 1.012 for RPBE, which brings the pure host to that functional's own volume. There is no spin–orbit coupling, and no vibration or temperature. Neighbours are listed out to 3.27 Å, or to 1.22 times the nearest one's distance if that is more.", "known_errors": "No segregation energy has been checked directly. The changes that they imply in an intrinsic fault's energy missed their check against four measured alloys of Cu and Ag, with 5 to 10% of solute: all fell, as measured, but the median error was 75% (8 mJ/m²), and the three of Cu fell too far. Wider or longer cells, or denser k-meshes, moved the energies of ten substitutional solutes in nonmagnetic elemental metals by 0.005 eV (5%) on average, and at most by 0.02. Larger cells weren't tried in compounds. A search with three times the starts and no symmetry changed one of 13 cases drawn at random, none of them an interstitial, by over 0.01 eV. That was Ni in TiN, by 0.06, which can leave its site in several directions. A metal's expansion is an estimate, corrected by the finer mesh's stress and a guessed stiffness, and can differ by 0.05 Å from its relaxed structure's.", "doubts": ["Some of these results are doubtful; see the notes after them."], "segregation_energy_on_the_site_nearest_the_fault's_middle_eV": {"r2SCAN": 0.554, "PBEsol": 0.481, "RPBE": 0.511}, "agreement": "The methods agree on the sign. They span 0.073, or 14% of their mean size.", "lowest_site_near_the_fault": {"height_ang": -4.36, "segregation_energy_eV": {"r2SCAN": -0.135, "PBEsol": -0.136, "RPBE": -0.121}}, "sites": [{"height_ang": 0.0, "segregation_energy_eV": {"r2SCAN": 0.554, "PBEsol": 0.481, "RPBE": 0.511}, "r2SCAN": {"without_the_guest": {"stacking": "hexagonal", "neighbours_ang": "6 Ru at 2.638, 6 Ru at 2.677", "bader_charge_e": 0.01}, "neighbours_ang": "6 Ru at 2.748, 6 Ru at 2.797", "move_off_the_site_ang": 0.0, "bader_charge_e": 1.48, "segregation_on_the_coarser_mesh_eV": 0.553}}, {"height_ang": -2.14, "segregation_energy_eV": {"r2SCAN": 0.226, "PBEsol": 0.18, "RPBE": 0.207}, "r2SCAN": {"without_the_guest": {"stacking": "cubic", "neighbours_ang": "3 Ru at 2.638, 6 Ru at 2.677, 3 Ru at 2.709", "bader_charge_e": 0.0}, "neighbours_ang": "3 Ru at 2.787, 6 Ru at 2.797, 3 Ru at 2.804", "move_off_the_site_ang": 0.1, "bader_charge_e": 1.49, "segregation_on_the_coarser_mesh_eV": 0.227}}, {"height_ang": -4.36, "segregation_energy_eV": {"r2SCAN": -0.135, "PBEsol": -0.136, "RPBE": -0.121}, "r2SCAN": {"without_the_guest": {"stacking": "cubic", "neighbours_ang": "3 Ru at 2.661, 6 Ru at 2.677, 3 Ru at 2.709", "bader_charge_e": -0.01}, "neighbours_ang": "6 Ru at 2.799, 3 Ru at 2.821, 3 Ru at 2.846", "move_off_the_site_ang": 0.0, "bader_charge_e": 1.52, "segregation_on_the_coarser_mesh_eV": -0.151}}, {"height_ang": -6.53, "segregation_energy_eV": {"r2SCAN": 0.053}, "r2SCAN": {"without_the_guest": {"stacking": "cubic", "neighbours_ang": "3 Ru at 2.661, 6 Ru at 2.677, 3 Ru at 2.682", "bader_charge_e": 0.01}, "neighbours_ang": "6 Ru at 2.799, 3 Ru at 2.823, 3 Ru at 2.833", "move_off_the_site_ang": 0.0, "bader_charge_e": 1.52, "segregation_on_the_coarser_mesh_eV": 0.052}}, {"height_ang": -8.72, "role": "the reference", "stands_at_eV": 0.0, "r2SCAN": {"without_the_guest": {"stacking": "cubic", "neighbours_ang": "6 Ru at 2.677, 6 Ru at 2.682", "bader_charge_e": 0.0}, "neighbours_ang": "6 Ru at 2.801, 6 Ru at 2.829", "move_off_the_site_ang": 0.0, "bader_charge_e": 1.52}}], "change_in_the_fault's_energy_for_each_percent_of_those_sites_mJ_per_m2": {"about": "It's an estimate for dilute guests spread at random, with no segregation. One part sums the energies on the 5 atomic planes of Ru nearest the fault, and is uncertain by about 6.8, from the reference alone. The other is from the fault's own stress, as each per cent changes the lattice by +0.285%, taken as alike along all axes.", "r2SCAN": 8.0, "its_parts": {"from_the_sites": 19.0, "from_the_lattice": -11.0}}, "relaxation_volume_at_the_reference_from_the_cell's_pressure_r2SCAN_ang3": 11.6, "clean_fault_r2SCAN": {"energy_mJ_per_m2": -252, "expansion_along_the_normal_ang": -0.04, "volume_for_each_site_ang3": 13.53}, "perfect_crystal_r2SCAN": {"space_group": "Fm-3m (225)", "unstrained_cell_to_which_the_indices_refer": {"a_ang": 3.786, "b_ang": 3.786, "c_ang": 3.786, "alpha": 90.0, "beta": 90.0, "gamma": 90.0}, "bulk_modulus_at_fixed_shape_and_sites_GPa": 332}, "structures_r2SCAN": {"about": "The atoms are those nearest the guest, in Å from it, with z along the fault's normal.", "cell_ang": [[8.031, -4.636, 0.0], [0.0, 9.273, 0.0], [0.0, 0.0, 34.883]], "at_a_height_of_0.0_ang": ["Y 0.000 0.000 0.000", "Ru 1.374 2.380 0.000", "Ru 2.748 0.000 0.000", "Ru -1.374 -2.380 0.000", "Ru 1.374 -2.380 0.000", "Ru -2.748 0.000 0.000", "Ru -1.374 2.380 0.000", "Ru -1.421 0.820 -2.266", "Ru -1.421 0.820 2.266", "Ru 0.000 -1.641 -2.266", "Ru 0.000 -1.641 2.266", "Ru 1.421 0.820 -2.266", "Ru 1.421 0.820 2.266", "Ru -2.649 -1.529 -2.127", "Ru -2.649 -1.529 2.127", "Ru 2.649 -1.529 -2.127", "Ru 2.649 -1.529 2.127", "Ru 0.000 3.059 -2.127", "Ru 0.000 3.059 2.127", "Ru -2.695 3.084 -2.157", "Ru -2.695 3.084 2.157", "Ru 1.324 -3.876 -2.157", "Ru 1.324 -3.876 2.157", "Ru 4.014 2.318 0.000", "Ru 0.000 -4.635 0.000", "Ru -4.014 2.318 0.000", "Ru -1.330 -0.768 -4.382", "Ru -1.330 -0.768 4.382", "Ru 0.000 1.536 -4.382", "Ru 0.000 1.536 4.382"], "at_the_reference": ["Y 0.000 0.000 0.000", "Ru 1.401 2.426 0.000", "Ru 2.801 0.000 0.000", "Ru -1.401 -2.426 0.000", "Ru 1.401 -2.426 0.000", "Ru -2.801 0.000 0.000", "Ru -1.401 2.426 0.000", "Ru 1.405 0.811 -2.318", "Ru -1.405 -0.811 2.318", "Ru 1.405 -0.811 2.318", "Ru 0.000 -1.623 -2.318", "Ru 0.000 1.623 2.318", "Ru -1.405 0.811 -2.318", "Ru 2.631 1.519 2.162", "Ru -2.631 -1.519 -2.162", "Ru 0.000 -3.037 2.162", "Ru 2.631 -1.519 -2.162", "Ru -2.631 1.519 2.162", "Ru 0.000 3.037 -2.162", "Ru 4.015 2.318 0.000", "Ru 0.000 4.636 0.000", "Ru 4.015 -2.318 0.000", "Ru -4.007 -0.788 2.210", "Ru 2.685 3.076 -2.210", "Ru -2.685 -3.076 2.210", "Ru 4.007 0.788 -2.210", "Ru -1.321 -3.864 -2.210", "Ru 2.685 -3.076 2.210", "Ru 1.321 -3.864 -2.210", "Ru 4.007 -0.788 2.210"]}, "notes_on_the_results": {"doubts": ["The two farthest sites differ by 0.053 eV, or 10% of the largest energy near the fault, so the reference is that uncertain."]}, "run_times": ["r²SCAN relaxation of the perfect crystal, in the DFT code (1 atoms): 14 s on 8 vCPUs (AMD EPYC).", "r²SCAN relaxation of a fault, with single points of it and of the perfect crystal, in the DFT code (16 atoms): 452 s on 16 vCPUs (AMD EPYC).", "a search of a guest's sites and forms on the learned potential PET-MAD (192 atoms): 60 s on 16 vCPUs (Intel Xeon).", "r²SCAN runs of the wide cell without a guest, in the DFT code, 2 runs (192 atoms): 90 to 582 s each on 16 vCPUs (AMD EPYC).", "r²SCAN relaxation and single point of a guest at one site, in the DFT code, 5 runs (192 atoms): 1,002 to 2,689 s each on 32 vCPUs (AMD EPYC, Intel Xeon).", "PBEsol search for the perfect crystal's volume, in the DFT code (1 atoms): 8 s on 8 vCPUs (AMD EPYC).", "PBEsol single points on r²SCAN's structures, in the DFT code, 4 runs (192 atoms): 1,205 to 2,529 s each on 16 vCPUs (Intel Xeon).", "RPBE search for the perfect crystal's volume, in the DFT code (1 atoms): 7 s on 8 vCPUs (AMD EPYC).", "RPBE single points on r²SCAN's structures, in the DFT code, 4 runs (192 atoms): 925 to 6,345 s each on 16 vCPUs (Intel Xeon)."]}